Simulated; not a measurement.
{"material": "amorphous Al₆₀Si₂₁B₁₉ oxynitride with 12% N", "family": "silicate glasses and oxynitrides", "design": {"base": "Al", "second": "Si", "second_percent": 21, "third": "B", "third_percent": 19, "fourth": null, "fourth_percent": 0, "nitrogen": 12}, "nominal_atomic_percent": {"Al": 23.86, "B": 7.56, "N": 7.23, "O": 53.0, "Si": 8.35}, "method": "One cell of this glass, which learned potentials quenched from the melt and DFT then relaxed. One cell's values scatter about the glass's. Springs kept the hot anions from pairing. So fast a quench leaves more disorder than a real glass has, and the composition may really crystallise or unmix. VASP then calculated the cells in r²SCAN+rVV10 at one k-point, without spin. A cell counts as relaxed if no force is over 0.15 eV/Å. A learned potential proposes how the ions follow a strain or a field, and directions in which it slides are pinned. That can leave one cell's modulus a fifth too high. The moduli are Voigt's averages, an upper bound. Neighbours are counted within 1.32 times the cation's usual distance to its three nearest anions, and their means are over the cations. The mean bond length averages each kind of bond's median. The formation energy is from the elements' crystals and molecules, whose runs had their own cutoff and k-meshes, with no correction. The electrons' responses are plain r²SCAN's. The spectrum is of independent electrons on a finer mesh, with the empty bands raised by HSE06's shift. Tauc's line is fitted where α is 30,000 to 200,000 per cm, and no gap is given where it ends well below the cells' lowest transitions. The index is at 633 nm, from ε∞ in a finite field, with that spectrum's dispersion.", "check_against_measurements": {"summary": "Against measurements on dense films and bulk glasses of oxides and oxynitrides, this method's mean error, and its root-mean-square error in a change, were: density 1% low and 5% (45 cases); Young's modulus 18% low and 21% (29 cases); index 1% high and 3% (34 cases); dielectric constant κ 3% low and 37% (76 cases); Tauc gap 13% low and 23% (31 cases, and 1 with no value). Over amorphous materials of all sorts, they were 1% high and 2% for 50 bond lengths, and 1% high and 13% for 53 coordination numbers. No formation energy or thermal conductivity was compared.", "properties": {"density": {"bar": "met", "least_change_taken_as_resolved": "12%"}, "Young's modulus": {"bar": "missed, with an error in a change of 21% (23% among films), against a bar of 11% and 64% for predicting no change", "least_change_taken_as_resolved": "26%"}, "refractive index": {"bar": "missed, with an error in a change of 4.1% among films, against a bar of 3.5% and 19% for predicting no change", "least_change_taken_as_resolved": "7%"}, "dielectric constant κ": {"bar": "missed, with an error in a change of 37% (45% among films), against a bar of 15% and 90% for predicting no change", "least_change_taken_as_resolved": "57%"}, "Tauc gap": {"bar": "missed, with an error in a change of 23%, against a bar of 9% and 39% for predicting no change", "least_change_taken_as_resolved": "26%"}, "mean bond length": {"bar": "missed, with an error in a change of 2.7% among films, against a bar of 2% and 22% for predicting no change", "least_change_taken_as_resolved": "4%"}, "mean coordination number": {"bar": "missed, with an error in a change of 13% (15% among films), against a bar of 10% and 69% for predicting no change", "least_change_taken_as_resolved": "17%"}}}, "atoms_in_the_cell": {"Al": 24, "B": 7, "N": 7, "O": 54, "Si": 9}, "density_g_per_cm3": 2.757, "youngs_modulus_gpa": 109.998, "mean_coordination": 4.075, "mean_bond_length_angstrom": 1.719, "formation_energy_ev_per_atom": -2.756, "static_dielectric_constant": 6.853, "refractive_index": 1.645, "tauc_gap_ev": 5.808, "bulk_modulus_gpa": 81.929, "shear_modulus_gpa": 43.095, "electronic_dielectric_constant": 2.664, "hse06_gap_between_levels_at_gamma_ev": 4.739, "failures": [], "structure_from_the_learned_potential": {"cubic_cell_side_angstrom": 10.537, "positions_angstrom": {"Al": [[7.567, 1.625, 3.772], [1.174, 1.544, 0.762], [0.291, 7.446, 7.355], [2.059, 6.661, 9.813], [1.003, 4.65, 2.729], [6.706, 8.367, 7.328], [9.495, 6.68, 4.415], [5.231, 7.892, 2.431], [3.352, 3.022, 1.994], [9.78, 4.812, 7.199], [7.498, 3.577, 8.893], [3.937, 8.682, 8.386], [6.365, 7.034, 9.98], [1.621, 2.56, 6.116], [2.526, 9.379, 6.152], [6.377, 3.297, 1.482], [8.788, 9.147, 3.445], [7.174, 2.879, 6.356], [4.24, 5.671, 1.239], [6.528, 0.1, 1.39], [3.514, 5.476, 4.064], [1.564, 9.947, 3.37], [3.016, 6.294, 6.973], [1.122, 9.142, 9.977]], "B": [[9.443, 10.37, 0.934], [9.268, 1.661, 9.757], [10.201, 9.315, 5.418], [2.341, 7.248, 2.405], [7.588, 4.428, 3.654], [0.773, 5.308, 5.515], [8.28, 6.223, 9.147]], "N": [[3.664, 6.793, 2.708], [10.254, 6.226, 6.113], [6.558, 6.767, 6.483], [2.775, 10.305, 4.668], [9.499, 7.555, 2.71], [6.959, 5.461, 8.917], [1.738, 8.511, 2.264]], "O": [[6.297, 0.464, 10.227], [9.856, 1.126, 0.431], [8.297, 10.07, 1.567], [7.469, 4.374, 2.325], [1.733, 1.895, 7.754], [9.292, 0.804, 8.709], [6.273, 7.682, 3.814], [3.1, 5.578, 0.002], [5.922, 9.571, 6.379], [10.406, 9.437, 0.772], [5.588, 8.181, 8.804], [0.797, 4.142, 6.455], [9.054, 8.368, 5.139], [7.464, 1.27, 5.683], [4.149, 1.575, 9.109], [8.845, 2.906, 9.827], [0.196, 5.15, 4.184], [1.636, 6.482, 8.091], [8.095, 7.265, 9.983], [5.257, 0.929, 4.717], [2.32, 5.745, 5.419], [3.649, 1.623, 2.903], [0.103, 8.962, 8.468], [2.391, 2.71, 0.607], [5.595, 6.777, 0.967], [5.398, 9.447, 1.808], [4.372, 5.717, 7.85], [5.986, 4.081, 6.708], [1.05, 0.848, 2.402], [3.108, 10.193, 7.757], [6.653, 2.105, 8.103], [9.479, 5.879, 8.6], [9.864, 10.342, 6.359], [8.503, 3.653, 7.279], [2.656, 4.233, 3.136], [1.295, 6.27, 2.088], [2.746, 8.345, 9.632], [4.788, 4.046, 1.709], [1.765, 0.38, 9.938], [7.344, 10.19, 3.942], [0.905, 8.604, 6.027], [6.218, 3.074, 10.258], [0.64, 2.146, 4.742], [6.602, 1.707, 2.222], [0.634, 7.389, 0.038], [10.456, 9.833, 4.087], [7.443, 3.329, 4.464], [8.143, 9.06, 7.921], [0.276, 3.185, 2.198], [3.468, 7.995, 6.79], [3.227, 2.385, 5.471], [7.836, 5.668, 4.339], [9.141, 1.501, 3.183], [5.146, 5.432, 4.585]], "Si": [[2.698, 1.007, 8.648], [5.749, 1.703, 9.397], [5.932, 5.488, 7.439], [9.42, 9.979, 7.852], [6.451, 0.031, 5.29], [3.672, 1.201, 4.455], [0.097, 1.956, 3.279], [0.255, 7.744, 1.665], [6.374, 6.456, 4.837]]}}, "structure_relaxed_by_dft": {"cubic_cell_side_angstrom": 10.529, "positions_angstrom": {"Al": [[7.555, 1.618, 3.769], [1.172, 1.55, 0.761], [0.269, 7.436, 7.365], [2.046, 6.647, 9.803], [0.994, 4.645, 2.715], [6.688, 8.364, 7.32], [9.478, 6.667, 4.407], [5.24, 7.879, 2.424], [3.35, 3.021, 1.983], [9.788, 4.812, 7.185], [7.498, 3.584, 8.885], [3.931, 8.673, 8.389], [6.37, 7.027, 9.981], [1.629, 2.568, 6.112], [2.52, 9.37, 6.158], [6.376, 3.295, 1.478], [8.773, 9.134, 3.446], [7.183, 2.871, 6.354], [4.236, 5.66, 1.235], [6.528, 0.098, 1.385], [3.517, 5.457, 4.06], [1.558, 9.944, 3.374], [3.008, 6.28, 6.967], [1.118, 9.134, 9.977]], "B": [[9.445, 10.364, 0.939], [9.253, 1.671, 9.754], [10.183, 9.308, 5.419], [2.345, 7.245, 2.414], [7.586, 4.422, 3.658], [0.769, 5.309, 5.497], [8.294, 6.238, 9.144]], "N": [[3.669, 6.787, 2.708], [10.255, 6.226, 6.096], [6.539, 6.76, 6.482], [2.769, 10.309, 4.677], [9.472, 7.548, 2.71], [6.963, 5.468, 8.913], [1.729, 8.499, 2.282]], "O": [[6.296, 0.463, 10.216], [9.852, 1.127, 0.428], [8.291, 10.071, 1.566], [7.463, 4.371, 2.327], [1.729, 1.893, 7.744], [9.251, 0.799, 8.717], [6.274, 7.672, 3.813], [3.093, 5.57, 0.005], [5.904, 9.572, 6.381], [10.408, 9.43, 0.783], [5.582, 8.164, 8.799], [0.799, 4.136, 6.451], [9.037, 8.358, 5.143], [7.466, 1.262, 5.683], [4.149, 1.585, 9.096], [8.853, 2.926, 9.817], [0.185, 5.135, 4.167], [1.628, 6.475, 8.082], [8.102, 7.265, 10.003], [5.264, 0.944, 4.703], [2.319, 5.744, 5.404], [3.646, 1.627, 2.896], [0.1, 8.961, 8.471], [2.395, 2.709, 0.593], [5.594, 6.763, 0.971], [5.398, 9.438, 1.808], [4.358, 5.687, 7.84], [5.992, 4.069, 6.706], [1.045, 0.841, 2.394], [3.106, 10.183, 7.76], [6.662, 2.102, 8.093], [9.491, 5.92, 8.564], [9.847, 10.344, 6.362], [8.505, 3.663, 7.275], [2.652, 4.234, 3.116], [1.286, 6.265, 2.086], [2.737, 8.331, 9.631], [4.789, 4.04, 1.702], [1.76, 0.379, 9.93], [7.338, 10.181, 3.937], [0.897, 8.6, 6.035], [6.225, 3.075, 10.247], [0.661, 2.158, 4.725], [6.599, 1.705, 2.213], [0.627, 7.38, 0.041], [10.437, 9.83, 4.083], [7.443, 3.32, 4.468], [8.141, 9.026, 7.911], [0.277, 3.177, 2.17], [3.461, 7.984, 6.794], [3.239, 2.408, 5.465], [7.832, 5.661, 4.346], [9.132, 1.509, 3.187], [5.154, 5.405, 4.568]], "Si": [[2.696, 1.011, 8.646], [5.75, 1.705, 9.382], [5.924, 5.476, 7.439], [9.403, 9.974, 7.855], [6.442, 0.033, 5.287], [3.671, 1.209, 4.452], [0.098, 1.956, 3.269], [0.245, 7.727, 1.674], [6.368, 6.445, 4.838]]}}, "run_times": ["melt and quench on the learned potential PET-MAD-S 1.6 (with VASP's single points, to correct its pressure), 6 runs (98 to 101 atoms): 7,888 to 10,934 s each on 4 vCPUs (AMD EPYC).", "r²SCAN+rVV10 relaxation in VASP, 6 runs (98 to 101 atoms): 230 to 337 s each on 16 vCPUs (AMD EPYC, Intel Xeon).", "r²SCAN response to a field in VASP, 4 runs (98 to 101 atoms): 750 to 1,447 s each on 16 vCPUs (AMD EPYC).", "r²SCAN+rVV10 force constants in VASP, 4 runs (98 to 101 atoms): 556 to 1,083 s each on 16 vCPUs (AMD EPYC).", "r²SCAN+rVV10 elastic constants in VASP, 6 runs (98 to 101 atoms): 744 to 1,086 s each on 16 vCPUs (AMD EPYC, Intel Xeon).", "HSE06 levels in VASP, 4 runs (98 to 101 atoms): 122 to 211 s each on 16 vCPUs (AMD EPYC, Intel Xeon).", "r²SCAN optical spectrum in VASP, 4 runs (98 to 101 atoms): 415 to 794 s each on 16 vCPUs (AMD EPYC)."]}